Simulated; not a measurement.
{"formula": "Pd(BF4)F", "space_group": "C2/c", "property": "band gap under pressure", "method": {"name": "r²SCAN+rVV10, from cells of slightly less and more volume with the shape and atoms relaxed, at 0 K", "program": "dft", "known_error": "In our tests of r²SCAN on nine mostly stiff crystals without moments, the gap's dE/d ln V was on average 1.0 eV from the measured one and its dE/dP 7 meV per GPa, though a soft crystal's error per GPa can be many times that."}, "notes": ["Its molecules, chains or layers are only weakly bound to one another, so the modulus, and any slope per GPa, is rough.", "The remaining notes are on the crystal's structure and ground state.", "In our tests on compounds of Rh, Ir, Pd, Pt or Au with oxygen or a halogen, the gap in r²SCAN+rVV10 was typically 30 to 50% narrower than HSE06's, which may itself be too wide."], "caution": "Some of these results are doubtful; see the notes after them.", "values": {"gap_slope_with_pressure_meV_per_GPa": -9.9, "gap_slope_with_log_volume_eV": 0.2, "least_direct_gap_slope_with_log_volume_eV": 0.16, "hydrostatic_bulk_modulus_GPa": 19.8}, "structure": {"cell": {"a": 8.141, "b": 7.11, "c": 6.894, "beta": 119.63}, "sites": [["Pd", "4a", 0, 0, 0], ["B", "4e", 0, 0.3647, 0.25], ["F", "4e", 0, 0.8687, 0.25], ["F", "8f", 0.1051, 0.239, 0.1826], ["F", "8f", 0.1294, 0.4649, 0.4264]], "relaxed_in": "r²SCAN+rVV10", "starting_structure": "a calculated one from the Alexandria database"}, "ground_state": {"method": "r²SCAN+rVV10", "program": "dft", "energy_above_hull_meV_per_atom": 38, "band_gap_eV": 1.19, "magnetic_order": "none"}, "notes_on_the_results": {"notes": ["With 2% less and more volume (steps of 0.02 in ln V), and the shape and atoms relaxed, the pressure changes by +0.43 and −0.36 GPa, which is a bulk modulus of 19.8 GPa. Each 1% of volume changes a by 0.26%, b by 0.46% and c by 0.09%, and the angles too.", "The r²SCAN+rVV10 gap changes by −4 meV when squeezed and by +4 meV when stretched, so dE/d ln V is 0.20 eV and dE/dP is −9.9 meV per GPa.", "The least direct gap changes by −3 meV when squeezed and by +3 meV when stretched, so its dE/d ln V is 0.16 eV and its dE/dP is −8.1 meV per GPa.", "Its elastic constants didn't settle whether the structure is mechanically stable, and these results are for it with its symmetry kept.", "A slope of under 1 eV in the volume is within the method's error, so even its sign is unsure.", "The remaining notes are on the crystal's structure and ground state.", "The crystal lies 38 meV per atom above another structure of this formula, one from our own calculations in space group P4/n."]}, "run_times": {"this_property": ["r²SCAN+rVV10 relaxation in a fixed cell, 7 runs (14 atoms, 243 k-points): from 5 s (1 step) to 18 s (5 steps) on 16 vCPUs (AMD EPYC), summing to 87 s.", "r²SCAN+rVV10 single point with band energies, 2 runs (14 atoms, 60 k-points, bands at 53 k-points): 6 to 7 s each on 16 vCPUs (AMD EPYC).", "r²SCAN+rVV10 single point with band energies (14 atoms, 60 k-points, bands at 38 k-points): 11 s on 4 vCPUs (AMD EPYC).", "Together these used 27 vCPU-minutes."]}}